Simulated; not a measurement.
{"formula": "Ta2IrTe6", "space_group": "C2/m", "property": "orbital make-up of the electronic states", "method": {"name": "r²SCAN+rVV10, with Löwdin's projections of the states", "program": "our DFT code", "known_error": "In our tests on 61 crystals, our DFT code and VASP agreed within 0.05 eV on a centre and 1 point on a share nine times in ten, but another choice of orbitals often changes a share by 10 to 60% of itself, and typically moves a centre by 0.1 eV, or by 0.3 for an early metal's d and 0.7 for a metal's p."}, "notes": ["Our DFT code projects the states on free atoms' orbitals, made orthogonal by Löwdin's method, and our own script averages over energy, so counts and shares are approximate.", "A shell's centre is the mean energy of the middle 80% of its filled states, over all its element's atoms, and its marks are the means around their 10% and 90% points. Its count includes its share of the bonds, so a formally empty shell has one too.", "Energies are from the Fermi level, and states are counted down to −12 eV, or −17 for Ta 5d, Te 5s and Te 5p. A shell may have gaps between its marks, so its centre is a mean and needn't be a level. Weight in a distant band can pull a mark far out, and the centre too.", "Densities of states are of both spins, and are converged to about 5%, except beside narrow peaks and in dips. Those at the Fermi level are averaged over about 0.1 eV, so beside a steep edge they take in its tail.", "The rest of the states lies in shells that aren't named, such as most elements' outer s, or in no orbital, as between the atoms. Most metals' empty p shells aren't projected on, so their neighbours' counts and shares take in part of that weight.", "These states are calculated without spin–orbit coupling, which would split Ir 5d, Ta 5d and Te 5p."], "values": {"filled_shells": {"Ir 5d": {"electrons_per_atom": 8.1, "centre_eV": -2.74, "lower_mark_eV": -5.2, "upper_mark_eV": -0.8}, "Ta 5d": {"electrons_per_atom": 4.1, "centre_eV": -2.29, "lower_mark_eV": null, "upper_mark_eV": -0.4}, "Te 5s": {"electrons_per_atom": 1.8, "centre_eV": -11.39, "lower_mark_eV": -12.5, "upper_mark_eV": -7.3}, "Te 5p": {"electrons_per_atom": 4.1, "centre_eV": -3.1, "lower_mark_eV": -5.4, "upper_mark_eV": -0.8}}, "states_at_the_fermi_level_per_eV_per_atom": 0.44, "mean_states_per_eV_per_atom_in_ranges_from_the_fermi_level": {"−1.5 to 0 eV": 0.83, "−0.3 to 0 eV": 0.62, "0 to 0.3 eV": 0.41, "0 to 1.5 eV": 0.33}, "shares_at_the_fermi_level_percent": {"Te 5p": 47, "Ta 5d": 38, "Ir 5d": 10, "Te 5s": 2, "the rest": 3}, "states_at_the_fermi_level_per_eV_per_atom_of_its_element": {"Ir 5d": 0.42, "Ta 5d": 0.75, "Te 5s": 0.014, "Te 5p": 0.31}}, "structure": {"cell": {"a": 15.069, "b": 3.637, "c": 9.053, "beta": 105.01}, "sites": [["Ir", "2a", 0, 0, 0], ["Ta", "4i", 0.3159, 0, 0.621], ["Te", "4i", 0.1282, 0, 0.5692], ["Te", "4i", 0.1796, 0, 0.133], ["Te", "4i", 0.4948, 0, 0.2085]], "relaxed_in": "r²SCAN+rVV10", "starting_structure": "a calculated one from the Alexandria database"}, "ground_state": {"method": "r²SCAN+rVV10", "program": "our DFT code", "energy_above_hull_meV_per_atom": 87, "magnetic_order": "none"}, "notes_on_the_results": {"notes": ["Part of Ta 5d lies far down, among the s bands, which pull its lower mark down to −6.9 eV, so that isn't given as a value.", "Within 1.5 eV of the Fermi level the density of states, per eV and atom and averaged over about 0.1 eV, is highest (1.02) at −0.70 eV. Within 1.5 eV of the Fermi level it is lowest (0.19) at the upper end of that range."]}, "run_times": {"this_property": ["Our DFT code, r²SCAN+rVV10 single point with density of states (9 atoms, 400 k-points, 2,888-point k-mesh for the density of states): 2.0 min on 16 vCPUs (Intel Xeon)."]}}